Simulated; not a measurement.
{"series": "XPS lines: the dangling bond left at site 160 in a stack of Si₃N₄ on the polar faces of Al₀.₂₅Ga₀.₇₅N, and in stacks of the same bonding, by the channel's share of Al", "what_changes": "the channel's share of Al. The atom with the hole differs too, as each member says", "about": "These values are gathered from the members' own records, and the series may have further members that aren't given here. A pair of members is compared in the methods that have both. The methods disagree on it if two put it in opposite orders, each by more than any stated margin, and it's otherwise too close to tell if one is within that margin. Signs are counted likewise. A percentage is null where the mean size is within the margin. Agreement between methods doesn't show that they're right.", "quantities": [{"quantity": "the change that the defect makes in an atom's Ga 2p binding energy, in eV, with the defect in charge −1", "methods_and_checks": [{"for": ["0%: a dangling bond on Ga, backed by three N (built at H160), 0.5 Å into the GaN from interface 1: Ga137, 0.0 Å from the defect's centre, with bonds to three N and one Si"], "about": "XPS binding energies by ΔSCF in VASP 6.6.1, with plane waves to 420 eV and PAW potentials, in the screened hybrid HSE06, the meta-GGA r²SCAN and the GGA PBEsol, each self-consistent. A binding energy is the total energy with one core electron taken from one atom, less the ground state's, with the atoms held. The valence electrons relax about the hole. The hole is spherical and has no spin, and the other core electrons are frozen, so there are no multiplets, spin–orbit splittings, satellites or widths. The structures were relaxed beforehand in our DFT code's HSE06. The runs have the one k-point (¼, ¼, ¼). The electron leaves the cell, and the hole's periodic images are removed by this study's own solution of Komsa and Pasquarello's model, with the layers' calculated optical permittivities. That leaves a lone hole at its nearest interface, with the thick layer on each side going on for ever, and with any layer of under 8.5 Å between them as it is. No layer has free carriers. The defect has the lowest form that a search found near its site, from starts that were built by rule or proposed by learned potentials. It's named as it was built, and its bonds show what it became. Only a few of the added and near atoms have a hole. Most near ones were picked for a bond to an added atom or for the largest change of their potential in our DFT code, so they aren't typical. Each charge has the spin that a search for lower electronic states found in our DFT code, and keeps it with the hole. Of the charges that stayed at the defect, those given are up to three that HSE06 has lowest as the Fermi level crosses the gap of GaN, with the one at its top, and the neutral one of a bare O vacancy. None under −4 was tried, and those over +4 only for some impurities and added protons. The defect's own images are removed by that model too, with static permittivities, and its cell is lined up with the clean stack at the far atoms. Each binding energy is calculated as a difference from the same line in a gas. A shift uses no measured value. The valence edge of GaN is its bulk's, at the layer's middle in the clean stack, in each functional's own bands, and a crystal's includes spin–orbit coupling. Its distance from this cell's last filled level is our DFT code's, with r²SCAN's for PBEsol. A measurement from the Fermi level is higher by that level's height over the edge. Against measurements, this study's HSE06 values (r²SCAN's at metals) were off on average by 0.32 eV (28.4%) in 55 shifts of atoms at interfaces or defects (with the right sign in 50 of the 51 of 0.3 eV or more), 0.33 eV (12.1%) in 16 shifts between layers (with the right sign in 16 of the 16 of 0.3 eV or more) and 0.42 eV (42% of a typical shift of 1 eV) in 38 lines counted from another element's or from a metal's Fermi level. Our marks are 25% with nine right signs in ten for each of the first two groups, and 0.5 eV for the third. By those, the first misses. Without GeO₂'s values, whose miss led us to change Ge's PAW file, the first group was 0.29 eV (26.6%) off, and the first misses. 49 more measured values have no calculated one. A measured peak's assignment to a bonding is itself often inferred, and some were measured on another shell, as Ga's and Ge's 3d. Of the shifts in the first two groups, Ga's 6 were 0.39 eV (55%) off, too small. As a test of the frozen core, HSE06's shifts between gas molecules were set against all-electron ΔSCF in PySCF: Ga 2p was, on average over 2 shifts, 0.08 eV (5%) too large. Each value is one atom's, in one small model, and atoms of one bonding differ by a few tenths of an eV in a glass. The core is frozen but for the hole."}, {"for": ["25%: a dangling bond on Ga, backed by three N (built at H160), 0.5 Å into the Al₀.₂₅Ga₀.₇₅N from interface 1: Ga137, 0.0 Å from the defect's centre, with bonds to three N and one Si"], "about": "XPS binding energies by ΔSCF in VASP 6.6.1, with plane waves to 420 eV and PAW potentials, in the screened hybrid HSE06, the meta-GGA r²SCAN and the GGA PBEsol, each self-consistent. A binding energy is the total energy with one core electron taken from one atom, less the ground state's, with the atoms held. The valence electrons relax about the hole. The hole is spherical and has no spin, and the other core electrons are frozen, so there are no multiplets, spin–orbit splittings, satellites or widths. The structures were relaxed beforehand in our DFT code's HSE06. The runs have the one k-point (¼, ¼, ¼). The electron leaves the cell, and the hole's periodic images are removed by this study's own solution of Komsa and Pasquarello's model, with the layers' calculated optical permittivities. That leaves a lone hole at its nearest interface, with the thick layer on each side going on for ever, and with any layer of under 8.5 Å between them as it is. No layer has free carriers. The defect has the lowest form that a search found near its site, from starts that were built by rule or proposed by learned potentials. It's named as it was built, and its bonds show what it became. Only a few of the added and near atoms have a hole. Most near ones were picked for a bond to an added atom or for the largest change of their potential in our DFT code, so they aren't typical. Each charge has the spin that a search for lower electronic states found in our DFT code, and keeps it with the hole. Of the charges that stayed at the defect, those given are up to three that HSE06 has lowest as the Fermi level crosses the gap of Al₀.₂₅Ga₀.₇₅N, with the one at its top, and the neutral one of a bare O vacancy. None under −4 was tried, and those over +4 only for some impurities and added protons. The defect's own images are removed by that model too, with static permittivities, and its cell is lined up with the clean stack at the far atoms. Each binding energy is calculated as a difference from the same line in a gas. A shift uses no measured value. The valence edge of Al₀.₂₅Ga₀.₇₅N is its bulk's, at the layer's middle in the clean stack, in each functional's own bands, and a crystal's includes spin–orbit coupling. Its distance from this cell's last filled level is our DFT code's, with r²SCAN's for PBEsol. A measurement from the Fermi level is higher by that level's height over the edge. Against measurements, this study's HSE06 values (r²SCAN's at metals) were off on average by 0.32 eV (28.4%) in 55 shifts of atoms at interfaces or defects (with the right sign in 50 of the 51 of 0.3 eV or more), 0.33 eV (12.1%) in 16 shifts between layers (with the right sign in 16 of the 16 of 0.3 eV or more) and 0.42 eV (42% of a typical shift of 1 eV) in 38 lines counted from another element's or from a metal's Fermi level. Our marks are 25% with nine right signs in ten for each of the first two groups, and 0.5 eV for the third. By those, the first misses. Without GeO₂'s values, whose miss led us to change Ge's PAW file, the first group was 0.29 eV (26.6%) off, and the first misses. 49 more measured values have no calculated one. A measured peak's assignment to a bonding is itself often inferred, and some were measured on another shell, as Ga's and Ge's 3d. Of the shifts in the first two groups, Ga's 6 were 0.39 eV (55%) off, too small. As a test of the frozen core, HSE06's shifts between gas molecules were set against all-electron ΔSCF in PySCF: Ga 2p was, on average over 2 shifts, 0.08 eV (5%) too large. Each value is one atom's, in one small model, and atoms of one bonding differ by a few tenths of an eV in a glass. The core is frozen but for the hole."}], "members": [{"member": "0%: a dangling bond on Ga, backed by three N (built at H160), 0.5 Å into the GaN from interface 1: Ga137, 0.0 Å from the defect's centre, with bonds to three N and one Si", "note": "With the defect in charge −1, the defect has rebonded, and left the site at which it was built.", "HSE06": -0.43, "r²SCAN": -0.46, "PBEsol": -0.41}, {"member": "25%: a dangling bond on Ga, backed by three N (built at H160), 0.5 Å into the Al₀.₂₅Ga₀.₇₅N from interface 1: Ga137, 0.0 Å from the defect's centre, with bonds to three N and one Si", "note": "With the defect in charge −1, the defect has rebonded, and left the site at which it was built.", "HSE06": -0.4, "r²SCAN": -0.44, "PBEsol": -0.4}], "agreement": {"margin": 0.1, "all methods": {"on_each_member's_sign": {"agree": 2, "disagree": 0}, "on_each_pair's_order": {"agree": 0, "disagree": 0, "too_close_to_tell": 1}}, "r²SCAN against HSE06": {"on_each_member's_sign": {"agree": 2, "disagree": 0}, "on_each_pair's_order": {"agree": 0, "disagree": 0, "too_close_to_tell": 1}, "mean_difference": -0.035, "mean_absolute_difference_as_percent_of_the_mean_size": 8.4, "mean_absolute_difference_in_changes_between_members_as_percent_of_their_mean_size": null}, "PBEsol against HSE06": {"on_each_member's_sign": {"agree": 2, "disagree": 0}, "on_each_pair's_order": {"agree": 0, "disagree": 0, "too_close_to_tell": 1}, "mean_difference": 0.01, "mean_absolute_difference_as_percent_of_the_mean_size": 2.4, "mean_absolute_difference_in_changes_between_members_as_percent_of_their_mean_size": null}}}, {"quantity": "the change that the defect makes in an atom's N 1s binding energy, in eV, with the defect in charge −1", "methods_and_checks": [{"for": ["0%: a dangling bond on Ga, backed by three N (built at H160), 0.5 Å into the GaN from interface 1: N157, 3.4 Å from the defect's centre, with bonds to two Si, one Ga and one H"], "about": "XPS binding energies by ΔSCF in VASP 6.6.1, with plane waves to 420 eV and PAW potentials, in the screened hybrid HSE06, the meta-GGA r²SCAN and the GGA PBEsol, each self-consistent. A binding energy is the total energy with one core electron taken from one atom, less the ground state's, with the atoms held. The valence electrons relax about the hole. The hole is spherical and has no spin, and the other core electrons are frozen, so there are no multiplets, spin–orbit splittings, satellites or widths. The structures were relaxed beforehand in our DFT code's HSE06. The runs have the one k-point (¼, ¼, ¼). The electron leaves the cell, and the hole's periodic images are removed by this study's own solution of Komsa and Pasquarello's model, with the layers' calculated optical permittivities. That leaves a lone hole at its nearest interface, with the thick layer on each side going on for ever, and with any layer of under 8.5 Å between them as it is. No layer has free carriers. The defect has the lowest form that a search found near its site, from starts that were built by rule or proposed by learned potentials. It's named as it was built, and its bonds show what it became. Only a few of the added and near atoms have a hole. Most near ones were picked for a bond to an added atom or for the largest change of their potential in our DFT code, so they aren't typical. Each charge has the spin that a search for lower electronic states found in our DFT code, and keeps it with the hole. Of the charges that stayed at the defect, those given are up to three that HSE06 has lowest as the Fermi level crosses the gap of GaN, with the one at its top, and the neutral one of a bare O vacancy. None under −4 was tried, and those over +4 only for some impurities and added protons. The defect's own images are removed by that model too, with static permittivities, and its cell is lined up with the clean stack at the far atoms. Each binding energy is calculated as a difference from the same line in a gas, and put on an absolute scale by the measured N 1s at 405.56 eV in NH₃ (as given in Huang, J. Chem. Theory Comput., 20, 7990, 2024). A shift uses no measured value. The valence edge of GaN is its bulk's, at the layer's middle in the clean stack, in each functional's own bands, and a crystal's includes spin–orbit coupling. Its distance from this cell's last filled level is our DFT code's, with r²SCAN's for PBEsol. A measurement from the Fermi level is higher by that level's height over the edge. Against measurements, this study's HSE06 values (r²SCAN's at metals) were off on average by 0.32 eV (28.4%) in 55 shifts of atoms at interfaces or defects (with the right sign in 50 of the 51 of 0.3 eV or more), 0.33 eV (12.1%) in 16 shifts between layers (with the right sign in 16 of the 16 of 0.3 eV or more) and 0.42 eV (42% of a typical shift of 1 eV) in 38 lines counted from another element's or from a metal's Fermi level. Our marks are 25% with nine right signs in ten for each of the first two groups, and 0.5 eV for the third. By those, the first misses. Without GeO₂'s values, whose miss led us to change Ge's PAW file, the first group was 0.29 eV (26.6%) off, and the first misses. 49 more measured values have no calculated one. A measured peak's assignment to a bonding is itself often inferred, and some were measured on another shell, as Ga's and Ge's 3d. As a test of the frozen core, HSE06's shifts between gas molecules were set against all-electron ΔSCF in PySCF: N 1s was, on average over 5 shifts, 0.07 eV (2%) off. Each value is one atom's, in one small model, and atoms of one bonding differ by a few tenths of an eV in a glass. The core is frozen but for the hole."}, {"for": ["25%: a dangling bond on Ga, backed by three N (built at H160), 0.5 Å into the Al₀.₂₅Ga₀.₇₅N from interface 1: N157, 3.4 Å from the defect's centre, with bonds to two Si, one Ga and one H"], "about": "XPS binding energies by ΔSCF in VASP 6.6.1, with plane waves to 420 eV and PAW potentials, in the screened hybrid HSE06, the meta-GGA r²SCAN and the GGA PBEsol, each self-consistent. A binding energy is the total energy with one core electron taken from one atom, less the ground state's, with the atoms held. The valence electrons relax about the hole. The hole is spherical and has no spin, and the other core electrons are frozen, so there are no multiplets, spin–orbit splittings, satellites or widths. The structures were relaxed beforehand in our DFT code's HSE06. The runs have the one k-point (¼, ¼, ¼). The electron leaves the cell, and the hole's periodic images are removed by this study's own solution of Komsa and Pasquarello's model, with the layers' calculated optical permittivities. That leaves a lone hole at its nearest interface, with the thick layer on each side going on for ever, and with any layer of under 8.5 Å between them as it is. No layer has free carriers. The defect has the lowest form that a search found near its site, from starts that were built by rule or proposed by learned potentials. It's named as it was built, and its bonds show what it became. Only a few of the added and near atoms have a hole. Most near ones were picked for a bond to an added atom or for the largest change of their potential in our DFT code, so they aren't typical. Each charge has the spin that a search for lower electronic states found in our DFT code, and keeps it with the hole. Of the charges that stayed at the defect, those given are up to three that HSE06 has lowest as the Fermi level crosses the gap of Al₀.₂₅Ga₀.₇₅N, with the one at its top, and the neutral one of a bare O vacancy. None under −4 was tried, and those over +4 only for some impurities and added protons. The defect's own images are removed by that model too, with static permittivities, and its cell is lined up with the clean stack at the far atoms. Each binding energy is calculated as a difference from the same line in a gas, and put on an absolute scale by the measured N 1s at 405.56 eV in NH₃ (as given in Huang, J. Chem. Theory Comput., 20, 7990, 2024). A shift uses no measured value. The valence edge of Al₀.₂₅Ga₀.₇₅N is its bulk's, at the layer's middle in the clean stack, in each functional's own bands, and a crystal's includes spin–orbit coupling. Its distance from this cell's last filled level is our DFT code's, with r²SCAN's for PBEsol. A measurement from the Fermi level is higher by that level's height over the edge. Against measurements, this study's HSE06 values (r²SCAN's at metals) were off on average by 0.32 eV (28.4%) in 55 shifts of atoms at interfaces or defects (with the right sign in 50 of the 51 of 0.3 eV or more), 0.33 eV (12.1%) in 16 shifts between layers (with the right sign in 16 of the 16 of 0.3 eV or more) and 0.42 eV (42% of a typical shift of 1 eV) in 38 lines counted from another element's or from a metal's Fermi level. Our marks are 25% with nine right signs in ten for each of the first two groups, and 0.5 eV for the third. By those, the first misses. Without GeO₂'s values, whose miss led us to change Ge's PAW file, the first group was 0.29 eV (26.6%) off, and the first misses. 49 more measured values have no calculated one. A measured peak's assignment to a bonding is itself often inferred, and some were measured on another shell, as Ga's and Ge's 3d. As a test of the frozen core, HSE06's shifts between gas molecules were set against all-electron ΔSCF in PySCF: N 1s was, on average over 5 shifts, 0.07 eV (2%) off. Each value is one atom's, in one small model, and atoms of one bonding differ by a few tenths of an eV in a glass. The core is frozen but for the hole."}], "members": [{"member": "0%: a dangling bond on Ga, backed by three N (built at H160), 0.5 Å into the GaN from interface 1: N157, 3.4 Å from the defect's centre, with bonds to two Si, one Ga and one H", "note": "With the defect in charge −1, the defect has rebonded, and left the site at which it was built.", "HSE06": -1.11, "r²SCAN": -1.06, "PBEsol": -0.99}, {"member": "25%: a dangling bond on Ga, backed by three N (built at H160), 0.5 Å into the Al₀.₂₅Ga₀.₇₅N from interface 1: N157, 3.4 Å from the defect's centre, with bonds to two Si, one Ga and one H", "note": "With the defect in charge −1, the defect has rebonded, and left the site at which it was built.", "HSE06": -1.14, "r²SCAN": -1.09, "PBEsol": -1.02}], "agreement": {"margin": 0.1, "all methods": {"on_each_member's_sign": {"agree": 2, "disagree": 0}, "on_each_pair's_order": {"agree": 0, "disagree": 0, "too_close_to_tell": 1}}, "r²SCAN against HSE06": {"on_each_member's_sign": {"agree": 2, "disagree": 0}, "on_each_pair's_order": {"agree": 0, "disagree": 0, "too_close_to_tell": 1}, "mean_difference": 0.05, "mean_absolute_difference_as_percent_of_the_mean_size": 4.4, "mean_absolute_difference_in_changes_between_members_as_percent_of_their_mean_size": null}, "PBEsol against HSE06": {"on_each_member's_sign": {"agree": 2, "disagree": 0}, "on_each_pair's_order": {"agree": 0, "disagree": 0, "too_close_to_tell": 1}, "mean_difference": 0.12, "mean_absolute_difference_as_percent_of_the_mean_size": 10.7, "mean_absolute_difference_in_changes_between_members_as_percent_of_their_mean_size": null}}}, {"quantity": "the change that the defect makes in an atom's Si 2p binding energy, in eV, with the defect in charge −1", "methods_and_checks": [{"for": ["0%: a dangling bond on Ga, backed by three N (built at H160), 0.5 Å into the GaN from interface 1: Si201, 2.5 Å from the defect's centre, with bonds to three N and one Ga"], "about": "XPS binding energies by ΔSCF in VASP 6.6.1, with plane waves to 420 eV and PAW potentials, in the screened hybrid HSE06, the meta-GGA r²SCAN and the GGA PBEsol, each self-consistent. A binding energy is the total energy with one core electron taken from one atom, less the ground state's, with the atoms held. The valence electrons relax about the hole. The hole is spherical and has no spin, and the other core electrons are frozen, so there are no multiplets, spin–orbit splittings, satellites or widths. The structures were relaxed beforehand in our DFT code's HSE06. The runs have the one k-point (¼, ¼, ¼). The electron leaves the cell, and the hole's periodic images are removed by this study's own solution of Komsa and Pasquarello's model, with the layers' calculated optical permittivities. That leaves a lone hole at its nearest interface, with the thick layer on each side going on for ever, and with any layer of under 8.5 Å between them as it is. No layer has free carriers. The defect has the lowest form that a search found near its site, from starts that were built by rule or proposed by learned potentials. It's named as it was built, and its bonds show what it became. Only a few of the added and near atoms have a hole. Most near ones were picked for a bond to an added atom or for the largest change of their potential in our DFT code, so they aren't typical. Each charge has the spin that a search for lower electronic states found in our DFT code, and keeps it with the hole. Of the charges that stayed at the defect, those given are up to three that HSE06 has lowest as the Fermi level crosses the gap of GaN, with the one at its top, and the neutral one of a bare O vacancy. None under −4 was tried, and those over +4 only for some impurities and added protons. The defect's own images are removed by that model too, with static permittivities, and its cell is lined up with the clean stack at the far atoms. Each binding energy is calculated as a difference from the same line in a gas, and put on an absolute scale by the measured Si 2p at 107.3 eV in SiH₄ (as given in Ozaki, arXiv:1607.05544, 2016). A shift uses no measured value. The valence edge of GaN is its bulk's, at the layer's middle in the clean stack, in each functional's own bands, and a crystal's includes spin–orbit coupling. Its distance from this cell's last filled level is our DFT code's, with r²SCAN's for PBEsol. A measurement from the Fermi level is higher by that level's height over the edge. Against measurements, this study's HSE06 values (r²SCAN's at metals) were off on average by 0.32 eV (28.4%) in 55 shifts of atoms at interfaces or defects (with the right sign in 50 of the 51 of 0.3 eV or more), 0.33 eV (12.1%) in 16 shifts between layers (with the right sign in 16 of the 16 of 0.3 eV or more) and 0.42 eV (42% of a typical shift of 1 eV) in 38 lines counted from another element's or from a metal's Fermi level. Our marks are 25% with nine right signs in ten for each of the first two groups, and 0.5 eV for the third. By those, the first misses. Without GeO₂'s values, whose miss led us to change Ge's PAW file, the first group was 0.29 eV (26.6%) off, and the first misses. 49 more measured values have no calculated one. A measured peak's assignment to a bonding is itself often inferred, and some were measured on another shell, as Ga's and Ge's 3d. Of the shifts in the first two groups, Si's 36 were 0.20 eV (10.8%) off. As a test of the frozen core, HSE06's shifts between gas molecules were set against all-electron ΔSCF in PySCF: Si 2p was, on average over 5 shifts, 0.26 eV (12%) too large. Each value is one atom's, in one small model, and atoms of one bonding differ by a few tenths of an eV in a glass. The core is frozen but for the hole."}, {"for": ["25%: a dangling bond on Ga, backed by three N (built at H160), 0.5 Å into the Al₀.₂₅Ga₀.₇₅N from interface 1: Si201, 2.5 Å from the defect's centre, with bonds to three N and one Ga"], "about": "XPS binding energies by ΔSCF in VASP 6.6.1, with plane waves to 420 eV and PAW potentials, in the screened hybrid HSE06, the meta-GGA r²SCAN and the GGA PBEsol, each self-consistent. A binding energy is the total energy with one core electron taken from one atom, less the ground state's, with the atoms held. The valence electrons relax about the hole. The hole is spherical and has no spin, and the other core electrons are frozen, so there are no multiplets, spin–orbit splittings, satellites or widths. The structures were relaxed beforehand in our DFT code's HSE06. The runs have the one k-point (¼, ¼, ¼). The electron leaves the cell, and the hole's periodic images are removed by this study's own solution of Komsa and Pasquarello's model, with the layers' calculated optical permittivities. That leaves a lone hole at its nearest interface, with the thick layer on each side going on for ever, and with any layer of under 8.5 Å between them as it is. No layer has free carriers. The defect has the lowest form that a search found near its site, from starts that were built by rule or proposed by learned potentials. It's named as it was built, and its bonds show what it became. Only a few of the added and near atoms have a hole. Most near ones were picked for a bond to an added atom or for the largest change of their potential in our DFT code, so they aren't typical. Each charge has the spin that a search for lower electronic states found in our DFT code, and keeps it with the hole. Of the charges that stayed at the defect, those given are up to three that HSE06 has lowest as the Fermi level crosses the gap of Al₀.₂₅Ga₀.₇₅N, with the one at its top, and the neutral one of a bare O vacancy. None under −4 was tried, and those over +4 only for some impurities and added protons. The defect's own images are removed by that model too, with static permittivities, and its cell is lined up with the clean stack at the far atoms. Each binding energy is calculated as a difference from the same line in a gas, and put on an absolute scale by the measured Si 2p at 107.3 eV in SiH₄ (as given in Ozaki, arXiv:1607.05544, 2016). A shift uses no measured value. The valence edge of Al₀.₂₅Ga₀.₇₅N is its bulk's, at the layer's middle in the clean stack, in each functional's own bands, and a crystal's includes spin–orbit coupling. Its distance from this cell's last filled level is our DFT code's, with r²SCAN's for PBEsol. A measurement from the Fermi level is higher by that level's height over the edge. Against measurements, this study's HSE06 values (r²SCAN's at metals) were off on average by 0.32 eV (28.4%) in 55 shifts of atoms at interfaces or defects (with the right sign in 50 of the 51 of 0.3 eV or more), 0.33 eV (12.1%) in 16 shifts between layers (with the right sign in 16 of the 16 of 0.3 eV or more) and 0.42 eV (42% of a typical shift of 1 eV) in 38 lines counted from another element's or from a metal's Fermi level. Our marks are 25% with nine right signs in ten for each of the first two groups, and 0.5 eV for the third. By those, the first misses. Without GeO₂'s values, whose miss led us to change Ge's PAW file, the first group was 0.29 eV (26.6%) off, and the first misses. 49 more measured values have no calculated one. A measured peak's assignment to a bonding is itself often inferred, and some were measured on another shell, as Ga's and Ge's 3d. Of the shifts in the first two groups, Si's 36 were 0.20 eV (10.8%) off. As a test of the frozen core, HSE06's shifts between gas molecules were set against all-electron ΔSCF in PySCF: Si 2p was, on average over 5 shifts, 0.26 eV (12%) too large. Each value is one atom's, in one small model, and atoms of one bonding differ by a few tenths of an eV in a glass. The core is frozen but for the hole."}], "members": [{"member": "0%: a dangling bond on Ga, backed by three N (built at H160), 0.5 Å into the GaN from interface 1: Si201, 2.5 Å from the defect's centre, with bonds to three N and one Ga", "note": "With the defect in charge −1, the defect has rebonded, and left the site at which it was built.", "HSE06": -1.47, "r²SCAN": -1.46, "PBEsol": -1.31}, {"member": "25%: a dangling bond on Ga, backed by three N (built at H160), 0.5 Å into the Al₀.₂₅Ga₀.₇₅N from interface 1: Si201, 2.5 Å from the defect's centre, with bonds to three N and one Ga", "note": "With the defect in charge −1, the defect has rebonded, and left the site at which it was built.", "HSE06": -1.48, "r²SCAN": -1.48, "PBEsol": -1.33}], "agreement": {"margin": 0.1, "all methods": {"on_each_member's_sign": {"agree": 2, "disagree": 0}, "on_each_pair's_order": {"agree": 0, "disagree": 0, "too_close_to_tell": 1}}, "r²SCAN against HSE06": {"on_each_member's_sign": {"agree": 2, "disagree": 0}, "on_each_pair's_order": {"agree": 0, "disagree": 0, "too_close_to_tell": 1}, "mean_difference": 0.005, "mean_absolute_difference_as_percent_of_the_mean_size": 0.3, "mean_absolute_difference_in_changes_between_members_as_percent_of_their_mean_size": null}, "PBEsol against HSE06": {"on_each_member's_sign": {"agree": 2, "disagree": 0}, "on_each_pair's_order": {"agree": 0, "disagree": 0, "too_close_to_tell": 1}, "mean_difference": 0.155, "mean_absolute_difference_as_percent_of_the_mean_size": 10.5, "mean_absolute_difference_in_changes_between_members_as_percent_of_their_mean_size": null}}}, {"quantity": "the change that the defect makes in an atom's Ga 2p binding energy, in eV, with the defect in charge +1", "methods_and_checks": [{"for": ["0%: a dangling bond on Ga, backed by three N (built at H160), 1.1 Å into the GaN from interface 1: Ga137, 0.0 Å from the defect's centre, with bonds to three N"], "about": "XPS binding energies by ΔSCF in VASP 6.6.1, with plane waves to 420 eV and PAW potentials, in the screened hybrid HSE06, the meta-GGA r²SCAN and the GGA PBEsol, each self-consistent. A binding energy is the total energy with one core electron taken from one atom, less the ground state's, with the atoms held. The valence electrons relax about the hole. The hole is spherical and has no spin, and the other core electrons are frozen, so there are no multiplets, spin–orbit splittings, satellites or widths. The structures were relaxed beforehand in our DFT code's HSE06. The runs have the one k-point (¼, ¼, ¼). The electron leaves the cell, and the hole's periodic images are removed by this study's own solution of Komsa and Pasquarello's model, with the layers' calculated optical permittivities. That leaves a lone hole at its nearest interface, with the thick layer on each side going on for ever, and with any layer of under 8.5 Å between them as it is. No layer has free carriers. The defect has the lowest form that a search found near its site, from starts that were built by rule or proposed by learned potentials. It's named as it was built, and its bonds show what it became. Only a few of the added and near atoms have a hole. Most near ones were picked for a bond to an added atom or for the largest change of their potential in our DFT code, so they aren't typical. Each charge has the spin that a search for lower electronic states found in our DFT code, and keeps it with the hole. Of the charges that stayed at the defect, those given are up to three that HSE06 has lowest as the Fermi level crosses the gap of GaN, with the one at its top, and the neutral one of a bare O vacancy. None under −4 was tried, and those over +4 only for some impurities and added protons. The defect's own images are removed by that model too, with static permittivities, and its cell is lined up with the clean stack at the far atoms. Each binding energy is calculated as a difference from the same line in a gas. A shift uses no measured value. The valence edge of GaN is its bulk's, at the layer's middle in the clean stack, in each functional's own bands, and a crystal's includes spin–orbit coupling. Its distance from this cell's last filled level is our DFT code's, with r²SCAN's for PBEsol. A measurement from the Fermi level is higher by that level's height over the edge. Against measurements, this study's HSE06 values (r²SCAN's at metals) were off on average by 0.32 eV (28.4%) in 55 shifts of atoms at interfaces or defects (with the right sign in 50 of the 51 of 0.3 eV or more), 0.33 eV (12.1%) in 16 shifts between layers (with the right sign in 16 of the 16 of 0.3 eV or more) and 0.42 eV (42% of a typical shift of 1 eV) in 38 lines counted from another element's or from a metal's Fermi level. Our marks are 25% with nine right signs in ten for each of the first two groups, and 0.5 eV for the third. By those, the first misses. Without GeO₂'s values, whose miss led us to change Ge's PAW file, the first group was 0.29 eV (26.6%) off, and the first misses. 49 more measured values have no calculated one. A measured peak's assignment to a bonding is itself often inferred, and some were measured on another shell, as Ga's and Ge's 3d. Of the shifts in the first two groups, Ga's 6 were 0.39 eV (55%) off, too small. As a test of the frozen core, HSE06's shifts between gas molecules were set against all-electron ΔSCF in PySCF: Ga 2p was, on average over 2 shifts, 0.08 eV (5%) too large. Each value is one atom's, in one small model, and atoms of one bonding differ by a few tenths of an eV in a glass. The core is frozen but for the hole."}, {"for": ["25%: a dangling bond on Ga, backed by three N (built at H160), 1.1 Å into the Al₀.₂₅Ga₀.₇₅N from interface 1: Ga137, 0.0 Å from the defect's centre, with bonds to three N"], "about": "XPS binding energies by ΔSCF in VASP 6.6.1, with plane waves to 420 eV and PAW potentials, in the screened hybrid HSE06, the meta-GGA r²SCAN and the GGA PBEsol, each self-consistent. A binding energy is the total energy with one core electron taken from one atom, less the ground state's, with the atoms held. The valence electrons relax about the hole. The hole is spherical and has no spin, and the other core electrons are frozen, so there are no multiplets, spin–orbit splittings, satellites or widths. The structures were relaxed beforehand in our DFT code's HSE06. The runs have the one k-point (¼, ¼, ¼). The electron leaves the cell, and the hole's periodic images are removed by this study's own solution of Komsa and Pasquarello's model, with the layers' calculated optical permittivities. That leaves a lone hole at its nearest interface, with the thick layer on each side going on for ever, and with any layer of under 8.5 Å between them as it is. No layer has free carriers. The defect has the lowest form that a search found near its site, from starts that were built by rule or proposed by learned potentials. It's named as it was built, and its bonds show what it became. Only a few of the added and near atoms have a hole. Most near ones were picked for a bond to an added atom or for the largest change of their potential in our DFT code, so they aren't typical. Each charge has the spin that a search for lower electronic states found in our DFT code, and keeps it with the hole. Of the charges that stayed at the defect, those given are up to three that HSE06 has lowest as the Fermi level crosses the gap of Al₀.₂₅Ga₀.₇₅N, with the one at its top, and the neutral one of a bare O vacancy. None under −4 was tried, and those over +4 only for some impurities and added protons. The defect's own images are removed by that model too, with static permittivities, and its cell is lined up with the clean stack at the far atoms. Each binding energy is calculated as a difference from the same line in a gas. A shift uses no measured value. The valence edge of Al₀.₂₅Ga₀.₇₅N is its bulk's, at the layer's middle in the clean stack, in each functional's own bands, and a crystal's includes spin–orbit coupling. Its distance from this cell's last filled level is our DFT code's, with r²SCAN's for PBEsol. A measurement from the Fermi level is higher by that level's height over the edge. Against measurements, this study's HSE06 values (r²SCAN's at metals) were off on average by 0.32 eV (28.4%) in 55 shifts of atoms at interfaces or defects (with the right sign in 50 of the 51 of 0.3 eV or more), 0.33 eV (12.1%) in 16 shifts between layers (with the right sign in 16 of the 16 of 0.3 eV or more) and 0.42 eV (42% of a typical shift of 1 eV) in 38 lines counted from another element's or from a metal's Fermi level. Our marks are 25% with nine right signs in ten for each of the first two groups, and 0.5 eV for the third. By those, the first misses. Without GeO₂'s values, whose miss led us to change Ge's PAW file, the first group was 0.29 eV (26.6%) off, and the first misses. 49 more measured values have no calculated one. A measured peak's assignment to a bonding is itself often inferred, and some were measured on another shell, as Ga's and Ge's 3d. Of the shifts in the first two groups, Ga's 6 were 0.39 eV (55%) off, too small. As a test of the frozen core, HSE06's shifts between gas molecules were set against all-electron ΔSCF in PySCF: Ga 2p was, on average over 2 shifts, 0.08 eV (5%) too large. Each value is one atom's, in one small model, and atoms of one bonding differ by a few tenths of an eV in a glass. The core is frozen but for the hole."}], "members": [{"member": "0%: a dangling bond on Ga, backed by three N (built at H160), 1.1 Å into the GaN from interface 1: Ga137, 0.0 Å from the defect's centre, with bonds to three N", "HSE06": 1.41, "r²SCAN": 1.3, "PBEsol": 1.23}, {"member": "25%: a dangling bond on Ga, backed by three N (built at H160), 1.1 Å into the Al₀.₂₅Ga₀.₇₅N from interface 1: Ga137, 0.0 Å from the defect's centre, with bonds to three N", "HSE06": 1.42, "r²SCAN": 1.33, "PBEsol": 1.27}], "agreement": {"margin": 0.1, "all methods": {"on_each_member's_sign": {"agree": 2, "disagree": 0}, "on_each_pair's_order": {"agree": 0, "disagree": 0, "too_close_to_tell": 1}}, "r²SCAN against HSE06": {"on_each_member's_sign": {"agree": 2, "disagree": 0}, "on_each_pair's_order": {"agree": 0, "disagree": 0, "too_close_to_tell": 1}, "mean_difference": -0.1, "mean_absolute_difference_as_percent_of_the_mean_size": 7.1, "mean_absolute_difference_in_changes_between_members_as_percent_of_their_mean_size": null}, "PBEsol against HSE06": {"on_each_member's_sign": {"agree": 2, "disagree": 0}, "on_each_pair's_order": {"agree": 0, "disagree": 0, "too_close_to_tell": 1}, "mean_difference": -0.165, "mean_absolute_difference_as_percent_of_the_mean_size": 11.7, "mean_absolute_difference_in_changes_between_members_as_percent_of_their_mean_size": null}}}, {"quantity": "the change that the defect makes in an atom's N 1s binding energy, in eV, with the defect in charge +1", "methods_and_checks": [{"for": ["0%: a dangling bond on Ga, backed by three N (built at H160), 1.1 Å into the GaN from interface 1: N157, 4.0 Å from the defect's centre, with bonds to two Si, one Ga and one H"], "about": "XPS binding energies by ΔSCF in VASP 6.6.1, with plane waves to 420 eV and PAW potentials, in the screened hybrid HSE06, the meta-GGA r²SCAN and the GGA PBEsol, each self-consistent. A binding energy is the total energy with one core electron taken from one atom, less the ground state's, with the atoms held. The valence electrons relax about the hole. The hole is spherical and has no spin, and the other core electrons are frozen, so there are no multiplets, spin–orbit splittings, satellites or widths. The structures were relaxed beforehand in our DFT code's HSE06. The runs have the one k-point (¼, ¼, ¼). The electron leaves the cell, and the hole's periodic images are removed by this study's own solution of Komsa and Pasquarello's model, with the layers' calculated optical permittivities. That leaves a lone hole at its nearest interface, with the thick layer on each side going on for ever, and with any layer of under 8.5 Å between them as it is. No layer has free carriers. The defect has the lowest form that a search found near its site, from starts that were built by rule or proposed by learned potentials. It's named as it was built, and its bonds show what it became. Only a few of the added and near atoms have a hole. Most near ones were picked for a bond to an added atom or for the largest change of their potential in our DFT code, so they aren't typical. Each charge has the spin that a search for lower electronic states found in our DFT code, and keeps it with the hole. Of the charges that stayed at the defect, those given are up to three that HSE06 has lowest as the Fermi level crosses the gap of GaN, with the one at its top, and the neutral one of a bare O vacancy. None under −4 was tried, and those over +4 only for some impurities and added protons. The defect's own images are removed by that model too, with static permittivities, and its cell is lined up with the clean stack at the far atoms. Each binding energy is calculated as a difference from the same line in a gas, and put on an absolute scale by the measured N 1s at 405.56 eV in NH₃ (as given in Huang, J. Chem. Theory Comput., 20, 7990, 2024). A shift uses no measured value. The valence edge of GaN is its bulk's, at the layer's middle in the clean stack, in each functional's own bands, and a crystal's includes spin–orbit coupling. Its distance from this cell's last filled level is our DFT code's, with r²SCAN's for PBEsol. A measurement from the Fermi level is higher by that level's height over the edge. Against measurements, this study's HSE06 values (r²SCAN's at metals) were off on average by 0.32 eV (28.4%) in 55 shifts of atoms at interfaces or defects (with the right sign in 50 of the 51 of 0.3 eV or more), 0.33 eV (12.1%) in 16 shifts between layers (with the right sign in 16 of the 16 of 0.3 eV or more) and 0.42 eV (42% of a typical shift of 1 eV) in 38 lines counted from another element's or from a metal's Fermi level. Our marks are 25% with nine right signs in ten for each of the first two groups, and 0.5 eV for the third. By those, the first misses. Without GeO₂'s values, whose miss led us to change Ge's PAW file, the first group was 0.29 eV (26.6%) off, and the first misses. 49 more measured values have no calculated one. A measured peak's assignment to a bonding is itself often inferred, and some were measured on another shell, as Ga's and Ge's 3d. As a test of the frozen core, HSE06's shifts between gas molecules were set against all-electron ΔSCF in PySCF: N 1s was, on average over 5 shifts, 0.07 eV (2%) off. Each value is one atom's, in one small model, and atoms of one bonding differ by a few tenths of an eV in a glass. The core is frozen but for the hole."}, {"for": ["25%: a dangling bond on Ga, backed by three N (built at H160), 1.1 Å into the Al₀.₂₅Ga₀.₇₅N from interface 1: N157, 4.0 Å from the defect's centre, with bonds to two Si, one Ga and one H"], "about": "XPS binding energies by ΔSCF in VASP 6.6.1, with plane waves to 420 eV and PAW potentials, in the screened hybrid HSE06, the meta-GGA r²SCAN and the GGA PBEsol, each self-consistent. A binding energy is the total energy with one core electron taken from one atom, less the ground state's, with the atoms held. The valence electrons relax about the hole. The hole is spherical and has no spin, and the other core electrons are frozen, so there are no multiplets, spin–orbit splittings, satellites or widths. The structures were relaxed beforehand in our DFT code's HSE06. The runs have the one k-point (¼, ¼, ¼). The electron leaves the cell, and the hole's periodic images are removed by this study's own solution of Komsa and Pasquarello's model, with the layers' calculated optical permittivities. That leaves a lone hole at its nearest interface, with the thick layer on each side going on for ever, and with any layer of under 8.5 Å between them as it is. No layer has free carriers. The defect has the lowest form that a search found near its site, from starts that were built by rule or proposed by learned potentials. It's named as it was built, and its bonds show what it became. Only a few of the added and near atoms have a hole. Most near ones were picked for a bond to an added atom or for the largest change of their potential in our DFT code, so they aren't typical. Each charge has the spin that a search for lower electronic states found in our DFT code, and keeps it with the hole. Of the charges that stayed at the defect, those given are up to three that HSE06 has lowest as the Fermi level crosses the gap of Al₀.₂₅Ga₀.₇₅N, with the one at its top, and the neutral one of a bare O vacancy. None under −4 was tried, and those over +4 only for some impurities and added protons. The defect's own images are removed by that model too, with static permittivities, and its cell is lined up with the clean stack at the far atoms. Each binding energy is calculated as a difference from the same line in a gas, and put on an absolute scale by the measured N 1s at 405.56 eV in NH₃ (as given in Huang, J. Chem. Theory Comput., 20, 7990, 2024). A shift uses no measured value. The valence edge of Al₀.₂₅Ga₀.₇₅N is its bulk's, at the layer's middle in the clean stack, in each functional's own bands, and a crystal's includes spin–orbit coupling. Its distance from this cell's last filled level is our DFT code's, with r²SCAN's for PBEsol. A measurement from the Fermi level is higher by that level's height over the edge. Against measurements, this study's HSE06 values (r²SCAN's at metals) were off on average by 0.32 eV (28.4%) in 55 shifts of atoms at interfaces or defects (with the right sign in 50 of the 51 of 0.3 eV or more), 0.33 eV (12.1%) in 16 shifts between layers (with the right sign in 16 of the 16 of 0.3 eV or more) and 0.42 eV (42% of a typical shift of 1 eV) in 38 lines counted from another element's or from a metal's Fermi level. Our marks are 25% with nine right signs in ten for each of the first two groups, and 0.5 eV for the third. By those, the first misses. Without GeO₂'s values, whose miss led us to change Ge's PAW file, the first group was 0.29 eV (26.6%) off, and the first misses. 49 more measured values have no calculated one. A measured peak's assignment to a bonding is itself often inferred, and some were measured on another shell, as Ga's and Ge's 3d. As a test of the frozen core, HSE06's shifts between gas molecules were set against all-electron ΔSCF in PySCF: N 1s was, on average over 5 shifts, 0.07 eV (2%) off. Each value is one atom's, in one small model, and atoms of one bonding differ by a few tenths of an eV in a glass. The core is frozen but for the hole."}], "members": [{"member": "0%: a dangling bond on Ga, backed by three N (built at H160), 1.1 Å into the GaN from interface 1: N157, 4.0 Å from the defect's centre, with bonds to two Si, one Ga and one H", "HSE06": 0.49, "r²SCAN": 0.47, "PBEsol": 0.44}, {"member": "25%: a dangling bond on Ga, backed by three N (built at H160), 1.1 Å into the Al₀.₂₅Ga₀.₇₅N from interface 1: N157, 4.0 Å from the defect's centre, with bonds to two Si, one Ga and one H", "HSE06": 0.48, "r²SCAN": 0.47, "PBEsol": 0.44}], "agreement": {"margin": 0.1, "all methods": {"on_each_member's_sign": {"agree": 2, "disagree": 0}, "on_each_pair's_order": {"agree": 0, "disagree": 0, "too_close_to_tell": 1}}, "r²SCAN against HSE06": {"on_each_member's_sign": {"agree": 2, "disagree": 0}, "on_each_pair's_order": {"agree": 0, "disagree": 0, "too_close_to_tell": 1}, "mean_difference": -0.015, "mean_absolute_difference_as_percent_of_the_mean_size": 3.1, "mean_absolute_difference_in_changes_between_members_as_percent_of_their_mean_size": null}, "PBEsol against HSE06": {"on_each_member's_sign": {"agree": 2, "disagree": 0}, "on_each_pair's_order": {"agree": 0, "disagree": 0, "too_close_to_tell": 1}, "mean_difference": -0.045, "mean_absolute_difference_as_percent_of_the_mean_size": 9.3, "mean_absolute_difference_in_changes_between_members_as_percent_of_their_mean_size": null}}}, {"quantity": "the change that the defect makes in an atom's Si 2p binding energy, in eV, with the defect in charge +1", "methods_and_checks": [{"for": ["0%: a dangling bond on Ga, backed by three N (built at H160), 1.1 Å into the GaN from interface 1: Si201, 4.0 Å from the defect's centre, with bonds to four N"], "about": "XPS binding energies by ΔSCF in VASP 6.6.1, with plane waves to 420 eV and PAW potentials, in the screened hybrid HSE06, the meta-GGA r²SCAN and the GGA PBEsol, each self-consistent. A binding energy is the total energy with one core electron taken from one atom, less the ground state's, with the atoms held. The valence electrons relax about the hole. The hole is spherical and has no spin, and the other core electrons are frozen, so there are no multiplets, spin–orbit splittings, satellites or widths. The structures were relaxed beforehand in our DFT code's HSE06. The runs have the one k-point (¼, ¼, ¼). The electron leaves the cell, and the hole's periodic images are removed by this study's own solution of Komsa and Pasquarello's model, with the layers' calculated optical permittivities. That leaves a lone hole at its nearest interface, with the thick layer on each side going on for ever, and with any layer of under 8.5 Å between them as it is. No layer has free carriers. The defect has the lowest form that a search found near its site, from starts that were built by rule or proposed by learned potentials. It's named as it was built, and its bonds show what it became. Only a few of the added and near atoms have a hole. Most near ones were picked for a bond to an added atom or for the largest change of their potential in our DFT code, so they aren't typical. Each charge has the spin that a search for lower electronic states found in our DFT code, and keeps it with the hole. Of the charges that stayed at the defect, those given are up to three that HSE06 has lowest as the Fermi level crosses the gap of GaN, with the one at its top, and the neutral one of a bare O vacancy. None under −4 was tried, and those over +4 only for some impurities and added protons. The defect's own images are removed by that model too, with static permittivities, and its cell is lined up with the clean stack at the far atoms. Each binding energy is calculated as a difference from the same line in a gas, and put on an absolute scale by the measured Si 2p at 107.3 eV in SiH₄ (as given in Ozaki, arXiv:1607.05544, 2016). A shift uses no measured value. The valence edge of GaN is its bulk's, at the layer's middle in the clean stack, in each functional's own bands, and a crystal's includes spin–orbit coupling. Its distance from this cell's last filled level is our DFT code's, with r²SCAN's for PBEsol. A measurement from the Fermi level is higher by that level's height over the edge. Against measurements, this study's HSE06 values (r²SCAN's at metals) were off on average by 0.32 eV (28.4%) in 55 shifts of atoms at interfaces or defects (with the right sign in 50 of the 51 of 0.3 eV or more), 0.33 eV (12.1%) in 16 shifts between layers (with the right sign in 16 of the 16 of 0.3 eV or more) and 0.42 eV (42% of a typical shift of 1 eV) in 38 lines counted from another element's or from a metal's Fermi level. Our marks are 25% with nine right signs in ten for each of the first two groups, and 0.5 eV for the third. By those, the first misses. Without GeO₂'s values, whose miss led us to change Ge's PAW file, the first group was 0.29 eV (26.6%) off, and the first misses. 49 more measured values have no calculated one. A measured peak's assignment to a bonding is itself often inferred, and some were measured on another shell, as Ga's and Ge's 3d. Of the shifts in the first two groups, Si's 36 were 0.20 eV (10.8%) off. As a test of the frozen core, HSE06's shifts between gas molecules were set against all-electron ΔSCF in PySCF: Si 2p was, on average over 5 shifts, 0.26 eV (12%) too large. Each value is one atom's, in one small model, and atoms of one bonding differ by a few tenths of an eV in a glass. The core is frozen but for the hole."}, {"for": ["25%: a dangling bond on Ga, backed by three N (built at H160), 1.1 Å into the Al₀.₂₅Ga₀.₇₅N from interface 1: Si201, 4.1 Å from the defect's centre, with bonds to four N"], "about": "XPS binding energies by ΔSCF in VASP 6.6.1, with plane waves to 420 eV and PAW potentials, in the screened hybrid HSE06, the meta-GGA r²SCAN and the GGA PBEsol, each self-consistent. A binding energy is the total energy with one core electron taken from one atom, less the ground state's, with the atoms held. The valence electrons relax about the hole. The hole is spherical and has no spin, and the other core electrons are frozen, so there are no multiplets, spin–orbit splittings, satellites or widths. The structures were relaxed beforehand in our DFT code's HSE06. The runs have the one k-point (¼, ¼, ¼). The electron leaves the cell, and the hole's periodic images are removed by this study's own solution of Komsa and Pasquarello's model, with the layers' calculated optical permittivities. That leaves a lone hole at its nearest interface, with the thick layer on each side going on for ever, and with any layer of under 8.5 Å between them as it is. No layer has free carriers. The defect has the lowest form that a search found near its site, from starts that were built by rule or proposed by learned potentials. It's named as it was built, and its bonds show what it became. Only a few of the added and near atoms have a hole. Most near ones were picked for a bond to an added atom or for the largest change of their potential in our DFT code, so they aren't typical. Each charge has the spin that a search for lower electronic states found in our DFT code, and keeps it with the hole. Of the charges that stayed at the defect, those given are up to three that HSE06 has lowest as the Fermi level crosses the gap of Al₀.₂₅Ga₀.₇₅N, with the one at its top, and the neutral one of a bare O vacancy. None under −4 was tried, and those over +4 only for some impurities and added protons. The defect's own images are removed by that model too, with static permittivities, and its cell is lined up with the clean stack at the far atoms. Each binding energy is calculated as a difference from the same line in a gas, and put on an absolute scale by the measured Si 2p at 107.3 eV in SiH₄ (as given in Ozaki, arXiv:1607.05544, 2016). A shift uses no measured value. The valence edge of Al₀.₂₅Ga₀.₇₅N is its bulk's, at the layer's middle in the clean stack, in each functional's own bands, and a crystal's includes spin–orbit coupling. Its distance from this cell's last filled level is our DFT code's, with r²SCAN's for PBEsol. A measurement from the Fermi level is higher by that level's height over the edge. Against measurements, this study's HSE06 values (r²SCAN's at metals) were off on average by 0.32 eV (28.4%) in 55 shifts of atoms at interfaces or defects (with the right sign in 50 of the 51 of 0.3 eV or more), 0.33 eV (12.1%) in 16 shifts between layers (with the right sign in 16 of the 16 of 0.3 eV or more) and 0.42 eV (42% of a typical shift of 1 eV) in 38 lines counted from another element's or from a metal's Fermi level. Our marks are 25% with nine right signs in ten for each of the first two groups, and 0.5 eV for the third. By those, the first misses. Without GeO₂'s values, whose miss led us to change Ge's PAW file, the first group was 0.29 eV (26.6%) off, and the first misses. 49 more measured values have no calculated one. A measured peak's assignment to a bonding is itself often inferred, and some were measured on another shell, as Ga's and Ge's 3d. Of the shifts in the first two groups, Si's 36 were 0.20 eV (10.8%) off. As a test of the frozen core, HSE06's shifts between gas molecules were set against all-electron ΔSCF in PySCF: Si 2p was, on average over 5 shifts, 0.26 eV (12%) too large. Each value is one atom's, in one small model, and atoms of one bonding differ by a few tenths of an eV in a glass. The core is frozen but for the hole."}], "members": [{"member": "0%: a dangling bond on Ga, backed by three N (built at H160), 1.1 Å into the GaN from interface 1: Si201, 4.0 Å from the defect's centre, with bonds to four N", "HSE06": 0.33, "r²SCAN": 0.34, "PBEsol": 0.33}, {"member": "25%: a dangling bond on Ga, backed by three N (built at H160), 1.1 Å into the Al₀.₂₅Ga₀.₇₅N from interface 1: Si201, 4.1 Å from the defect's centre, with bonds to four N", "HSE06": 0.33, "r²SCAN": 0.34, "PBEsol": 0.33}], "agreement": {"margin": 0.1, "all methods": {"on_each_member's_sign": {"agree": 2, "disagree": 0}, "on_each_pair's_order": {"agree": 0, "disagree": 0, "too_close_to_tell": 1}}, "r²SCAN against HSE06": {"on_each_member's_sign": {"agree": 2, "disagree": 0}, "on_each_pair's_order": {"agree": 0, "disagree": 0, "too_close_to_tell": 1}, "mean_difference": 0.01, "mean_absolute_difference_as_percent_of_the_mean_size": 3.0, "mean_absolute_difference_in_changes_between_members_as_percent_of_their_mean_size": null}, "PBEsol against HSE06": {"on_each_member's_sign": {"agree": 2, "disagree": 0}, "on_each_pair's_order": {"agree": 0, "disagree": 0, "too_close_to_tell": 1}, "mean_difference": 0.0, "mean_absolute_difference_as_percent_of_the_mean_size": 0.0, "mean_absolute_difference_in_changes_between_members_as_percent_of_their_mean_size": null}}}]}